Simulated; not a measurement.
{"property": "core-level binding energies and their shifts (XPS)", "surface": "Si(100)-(2×1), with one Br on each dimer atom", "species": "AlMe2Cl (chlorodimethylaluminium), after a reaction on the surface. It is split into CH3AlBrCl (with Br from the slab, with no bond to the surface) and CH3 (bonded to the surface's Si). Within the adsorbate 1 Al–C bond opened. Within the slab 1 Br–Si bond opened.", "structure_from": "r²SCAN+rVV10 in our DFT code relaxed it, after a search with a learned potential. That search was for the whole adsorbate and met this product on the way, so other products may lie lower, and the barrier to it wasn't calculated. In that functional it lies at -1.33 eV from the clean slab and the free adsorbate.", "series": ["Core levels of the products of the adsorption of the methylaluminium chlorides on Si(100)-(2×1), with one Br on each dimer atom, changing the number of Cl", "Core levels of the products of the adsorption of compounds of Al on Si(100)-(2×1), with one Br on each dimer atom, changing the ligands", "Core levels of the products of the adsorption of AlMe2Cl on Si(100), changing how the surface is ended"], "slab": "The slab was cut from the bulk crystal, with 7 atomic layers and an H-capped back. The lowest 2 layers and their H are held. Here its cell has 56 Si, 22 H, 8 Br, Al, 2 C and Cl in all, on 1.18 nm², which makes 0.85 of the added species per nm².", "definition": "A binding energy is the energy that takes one electron out of that atom's core shell, with the other electrons relaxed and the nuclei held, as in the main line of an X-ray photoelectron spectrum (XPS). It counts from the clean face's vacuum level, with the substrate's own lines held where they are on the clean face, as spectra are aligned in practice. A measured spectrum counts from the sample's Fermi level, and so lies several eV lower, so it's the distances between the lines here, the substrate's included, that compare with one. A shift is this line less the other, so that a positive one is a higher binding energy. Its initial-state part is the change in the depth of the shell's Kohn–Sham level without a hole, and its final-state part is the rest, which is negative where the hole is better screened. Satellites, multiplets and vibrations are left out.", "method": "Plane-wave PAW DFT in VASP 6.6.1, in r²SCAN, HSE06 and PBEsol, all on that one structure, with a cutoff of 450 eV, real-space projectors, Gaussian smearing of 0.05 eV, a shifted 2×2 mesh, and the Coulomb kernel cut off across the vacuum. The PAW files are Si_GW, H, Br_GW, Al_GW, C and Cl_GW. Each energy is the difference of two self-consistent total energies, with and without the hole (ΔSCF). The hole is spherical and has no spin, and the rest of the core is frozen. The runs have no spin. The electron leaves the slab. Our own classical correction turns the thin slab, with a hole in every cell, into a thick solid with one hole. It treats the hole as a charge in a layered dielectric (after Komsa and Pasquarello, Phys. Rev. Lett. 110, 095505, 2013), whose permittivity is the slab's own answer to a field in r²SCAN. With a hole the bands' fillings are held, with few or no empty bands, so VASP's warnings of too few bands and of their order are expected. The energy is minimised until a step gains under 3 meV, or for at most 16 steps (twice, if those still gain over 30), in PBEsol from the ground state's orbitals, and then in each other functional from the last one's. That aims at the state which grows out of the ground state, though where the hole pulls an empty level down, electrons can drift into it. HSE06 took one point of that mesh, plus r²SCAN's change from there to the whole mesh. Charges are Bader's, from critic2, and count the hole's own. They're only a rough guide to a shift, since a hole makes its atom's basin swell, and the border between two atoms of one element moves easily. So a species' gain of Bader electrons overstates what the hole draws from the slab, most of all where its atom is bonded to the surface. A bond here is a distance within about 0.4 Å of the sum of two covalent radii. For H that is 0.3 Å, so a line's fragment may be named without an H that bridges to the surface.", "scale": "The calculation gives only differences, so each functional is made to match one measured line of each element, which no shift depends on: Al 2p3/2 at 72.7 eV from the Fermi level in aluminium (as given by Preobrajenski et al., 2021), with HSE06 made to match r²SCAN on AlCl3 gas instead; C 1s at 290.84 eV in CH4 gas (as given by Wang and Chong, 2025); Cl 2p3/2 at 207.39 eV in HCl gas (as given by Beach, 1985); Si 2p3/2 at 107.1 eV in SiH4 gas (our estimate from the 107.3 eV that Ozaki et al., 2016 give for Si 2p, which we take for the doublet's centre); Br 3d5/2 at 77.36 eV in HBr gas (as given by Beach, 1985). ", "known_errors": "Our lab check was on bare and ended faces of Si, Ge, diamond and SiC, small organic molecules on Si and Ge, and bare III–V faces. r²SCAN missed 31 measured shifts between two lines of one element in one sample by 0.12 eV on average, or 25% of their mean size (HSE06 by 0.12 eV and PBEsol by 0.14 eV), and by 0.6 at most, and had the right sign in 24 of the 25 of 0.2 eV or more. It missed 6 distances between lines of unlike elements by 0.17 eV on average, or 0.06% (HSE06 by 0.16 eV and PBEsol by 0.24 eV), and by 0.3 at most. In a change of those from one species or surface to another it missed by 0.23 eV, or 25% of the changes' mean size. That met our own marks. It had no case like this one, with such a species on this sort of substrate, so these values' errors may be larger. The scale of Al is set in a metallic crystal, and carries over to other materials less well. On such scales r²SCAN's binding energies of gases were off from measurements by -0.1 to +0.1 eV for Sn, -1.2 to -0.3 eV for Ti, -1.1 to -0.3 eV for Cr, +0.3 to +0.4 eV for Fe and +0.2 to +0.9 eV for Co (at most 0.3%), and no other element was tested. A distance between such a line and another element's has that error too, and shifts between like compounds should be surer. On the molecules by which we chose the PAW files, r²SCAN's shifts differed on average from those of all-electron PySCF, whose whole core relaxes, by 0.15 eV for Al (6%; 6 molecules; 0.09 eV in the final-state part alone), 0.05 eV for C (1%; 10 molecules; 0.03 eV in the final-state part alone), 0.09 eV for Cl (3%; 7 molecules; 0.03 eV in the final-state part alone), 0.18 eV for Si (7%; 6 molecules; 0.11 eV in the final-state part alone) and 0.08 eV for Br (3%; 4 molecules; 0.01 eV in the final-state part alone). In tests on a few insulators and semiconductors, a line moved by 0.03 eV on average and 0.16 at most with the holes twice as far apart, at the same coverage (21 holes, in PBEsol); by 0.03 eV on average and 0.10 at most with a thicker slab (9 holes, in PBEsol); by 0.01 eV on average and 0.08 at most with a finer k-mesh (15 holes, in PBEsol); by 0.03 eV on average and 0.13 at most with a cutoff of 600 eV and exact projectors (9 holes, in r²SCAN). No shift of a surface species from a free molecule was checked against measurements, and such a one also has the error of the face's vacuum level. The lines are for this coverage, and include the field of the species in the other cells. In three PBEsol tests outside metals, a quarter of the coverage moved a line by 0.14 to 0.37 eV, or 14 to 27% of the species' change to the vacuum level. A line also depends on its structure: bonds 0.02 Å shorter moved one molecule's Hf 4f by 0.22 eV.", "substrate": {"about": "Its own lines are of a hole on one atom near the clean slab's middle, which is only 6 Å under its outermost atoms, moved by their initial-state shifts to the mean of that element's atoms there.", "binding_energy_eV": {"Si 2p3/2": {"r²SCAN": 104.68, "HSE06": 104.81, "PBEsol": 104.76}}, "standard_deviation_of_those_atoms'_levels_in_r²SCAN_eV": {"Si": 0.15}, "electronic_permittivity_in_the_slab's_middle_in_r²SCAN": 11.6, "change_of_the_vacuum_level_from_the_clean_face's_in_r²SCAN_eV": 0.42}, "lines": [{"line": "Al 2p3/2", "atom": "Al1", "which_is": "Al in CH3AlCl, bonded to C and Cl, and to Br of the surface", "atoms_like_it_with_itself": 1, "bond_lengths_ang": {"C": [1.93], "Cl": [2.11], "surface Br": [2.26]}, "height_over_the_clean_face's_outermost_heavy_atom_ang": 2.6, "binding_energy_eV": {"r²SCAN": 79.56, "HSE06": 79.57, "PBEsol": 79.35}, "shifts": [{"from": "free AlMe2Cl's Al bonded to 2 C and Cl", "eV": {"r²SCAN": -0.89, "HSE06": -0.86, "PBEsol": -1.02}, "initial-state_part_in_r²SCAN_eV": 0.72, "final-state_part_in_r²SCAN_eV": -1.61}], "in_r²SCAN": {"bader_charge_without_and_with_the_hole_e": [2.28, 2.23], "species'_gain_of_bader_electrons_with_the_hole": 0.54, "correction_for_the_hole's_images_already_included_eV": 3.38}}, {"line": "C 1s", "atom": "C2", "which_is": "C in CH3, bonded to 3 H, and to Si of the surface", "atoms_like_it_with_itself": 1, "bond_lengths_ang": {"H": [1.09, 1.09, 1.09], "surface Si": [1.87]}, "height_over_the_clean_face's_outermost_heavy_atom_ang": -0.2, "binding_energy_eV": {"r²SCAN": 288.62, "HSE06": 288.67, "PBEsol": 288.61}, "shifts": [{"from": "free AlMe2Cl's C bonded to 3 H and Al", "eV": {"r²SCAN": -1.28, "HSE06": -1.28, "PBEsol": -1.39}, "initial-state_part_in_r²SCAN_eV": 0.8, "final-state_part_in_r²SCAN_eV": -2.08}], "in_r²SCAN": {"bader_charge_without_and_with_the_hole_e": [-0.69, -1.44], "species'_gain_of_bader_electrons_with_the_hole": 0.31, "correction_for_the_hole's_images_already_included_eV": 2.82}}, {"line": "Cl 2p3/2", "atom": "Cl3", "which_is": "Cl in CH3AlCl, bonded to Al", "atoms_like_it_with_itself": 1, "bond_lengths_ang": {"Al": [2.11]}, "height_over_the_clean_face's_outermost_heavy_atom_ang": 3.1, "binding_energy_eV": {"r²SCAN": 204.01, "HSE06": 204.0, "PBEsol": 203.99}, "shifts": [{"from": "free AlMe2Cl's Cl bonded to Al", "eV": {"r²SCAN": -1.35, "HSE06": -1.33, "PBEsol": -1.38}, "initial-state_part_in_r²SCAN_eV": 0.03, "final-state_part_in_r²SCAN_eV": -1.38}], "in_r²SCAN": {"bader_charge_without_and_with_the_hole_e": [-0.81, 0.01], "species'_gain_of_bader_electrons_with_the_hole": 0.17, "correction_for_the_hole's_images_already_included_eV": 3.46}}, {"line": "C 1s", "atom": "C4", "which_is": "C in CH3AlCl, bonded to 3 H and Al", "atoms_like_it_with_itself": 1, "bond_lengths_ang": {"H": [1.09, 1.09, 1.09], "Al": [1.93]}, "height_over_the_clean_face's_outermost_heavy_atom_ang": 2.7, "binding_energy_eV": {"r²SCAN": 288.37, "HSE06": 288.43, "PBEsol": 288.43}, "shifts": [{"from": "free AlMe2Cl's C bonded to 3 H and Al", "eV": {"r²SCAN": -1.53, "HSE06": -1.52, "PBEsol": -1.56}, "initial-state_part_in_r²SCAN_eV": -0.13, "final-state_part_in_r²SCAN_eV": -1.4}], "in_r²SCAN": {"bader_charge_without_and_with_the_hole_e": [-0.73, -1.41], "species'_gain_of_bader_electrons_with_the_hole": 0.15, "correction_for_the_hole's_images_already_included_eV": 3.42}}, {"line": "Si 2p3/2", "atom": "Si5", "which_is": "surface Si bonded to 3 Si, and to C of the species", "atoms_like_it_with_itself": 1, "bond_lengths_ang": {"Si": [2.36, 2.36, 2.41], "species C": [1.87]}, "height_over_the_clean_face's_outermost_heavy_atom_ang": -2.0, "binding_energy_eV": {"r²SCAN": 104.77, "HSE06": 104.89, "PBEsol": 104.81}, "shifts": [{"from": "the substrate's own line", "eV": {"r²SCAN": 0.09, "HSE06": 0.07, "PBEsol": 0.06}, "initial-state_part_in_r²SCAN_eV": -0.15, "final-state_part_in_r²SCAN_eV": 0.24}], "in_r²SCAN": {"bader_charge_without_and_with_the_hole_e": [0.99, -0.62], "correction_for_the_hole's_images_already_included_eV": 2.66}}, {"line": "Br 3d5/2", "atom": "Br6", "which_is": "surface Br bonded to Al of the species", "atoms_like_it_with_itself": 1, "bond_lengths_ang": {"species Al": [2.26]}, "height_over_the_clean_face's_outermost_heavy_atom_ang": 2.8, "binding_energy_eV": {"r²SCAN": 74.25, "HSE06": 74.25, "PBEsol": 74.24}, "in_r²SCAN": {"bader_charge_without_and_with_the_hole_e": [-0.78, 0.03], "correction_for_the_hole's_images_already_included_eV": 3.42}}], "agreement_of_the_functionals": {"shifts_whose_sign_they_agree_on": 4, "shifts_whose_sign_they_disagree_on": 0, "other_shifts_within_0.1_eV_of_zero_in_one_or_more": 1, "their_mean_span": "0.08 eV, or 8% of the shifts' mean size"}, "clean_face's_top_atoms'_binding_energies_in_r²SCAN_eV": ["Br bonded to Si, 0.0 Å deep: 74.41", "Si bonded to Br and 3 Si, 2.1 Å deep: 105.45", "Si bonded to 4 Si, 3.3 Å deep: 104.61"], "structure": {"about": "In Å, with z along the outward normal. The atoms with lines are numbered, and the rest of the species and the slab's nearest atoms follow.", "cell_ang": [[10.872, 0.0, 0.0], [0.0, 10.872, 0.0], [0.0, 0.0, 25.0]], "atoms": ["Al1 0.00 0.00 0.00", "C2 0.62 4.79 -2.86", "Cl3 1.58 -1.32 0.47", "C4 -1.83 -0.58 0.10", "Si5 1.01 4.41 -4.65", "Br6 0.54 2.19 0.17", "H -2.39 -0.33 -0.80", "H -2.33 -0.10 0.94", "H -1.90 -1.66 0.25", "H -0.16 5.55 -2.78", "H 0.29 3.88 -2.35", "H 1.52 5.15 -2.36", "Si -0.75 3.50 -5.94", "Si 1.93 6.17 -5.93", "Si 2.71 2.71 -4.75", "Br -2.15 7.60 -2.66", "Br 0.65 -0.65 -2.72", "Br 3.23 -3.28 -2.63", "Br -2.17 2.21 -2.64", "Br 5.95 -0.54 -2.63", "Br 3.24 2.16 -2.66", "Si 3.23 4.91 -7.43"]}, "run_times": ["the ground state of a slab in VASP, in PBEsol and then r²SCAN, with its answer to a field (90 atoms): 582 s on 16 vCPUs (AMD EPYC).", "the ground state of a slab in VASP, in PBEsol and then r²SCAN and then HSE06 (90 atoms): 740 s on 16 vCPUs (AMD EPYC).", "a core hole of a slab in VASP, in PBEsol and then r²SCAN, 6 runs (90 atoms): 259 to 312 s each on 16 vCPUs (AMD EPYC, Intel Xeon).", "a core hole of a slab in VASP, in PBEsol and then r²SCAN and then HSE06, 6 runs (90 atoms): 357 to 530 s each on 16 vCPUs (AMD EPYC, Intel Xeon)."]}